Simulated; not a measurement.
{"formula": "Pt5As2", "space_group": "C2/c", "property": "orbital make-up of the electronic states", "method": {"name": "r²SCAN, with Löwdin's projections of the states", "program": "our DFT code", "known_error": "In our tests on 61 crystals, our DFT code and VASP agreed within 0.05 eV on a centre and 1 point on a share nine times in ten, but another choice of orbitals often changes a share by 10 to 60% of itself, and typically moves a centre by 0.1 eV, or by 0.3 for an early metal's d and 0.7 for a metal's p."}, "notes": ["Our DFT code projects the states on free atoms' orbitals, made orthogonal by Löwdin's method, and our own script averages over energy, so counts and shares are approximate.", "A shell's centre is the mean energy of the middle 80% of its filled states, over all its element's atoms, and its marks are the means around their 10% and 90% points. Its count includes its share of the bonds, so a formally empty shell has one too.", "Energies are from the Fermi level, and states are counted down to −12 eV, or −17 for As 4s and As 4p. A shell may have gaps between its marks, so its centre is a mean and needn't be a level. Weight in a distant band can pull a mark far out, and the centre too.", "Densities of states are of both spins, and are converged to about 5%, except beside narrow peaks and in dips. Those at the Fermi level are averaged over about 0.1 eV, so beside a steep edge they take in its tail.", "The rest of the states lies in shells that aren't named, such as most elements' outer s, or in no orbital, as between the atoms. Most metals' empty p shells aren't projected on, so their neighbours' counts and shares take in part of that weight.", "These states are calculated without spin–orbit coupling, which would split Pt 5d."], "values": {"filled_shells": {"Pt 5d": {"electrons_per_atom": 8.9, "centre_eV": -3.57, "lower_mark_eV": -6.1, "upper_mark_eV": -1.3}, "As 4s": {"electrons_per_atom": 1.7, "centre_eV": -12.37, "lower_mark_eV": -13.7, "upper_mark_eV": -4.3}, "As 4p": {"electrons_per_atom": 3.3, "centre_eV": -5.41, "lower_mark_eV": -7.6, "upper_mark_eV": -1.5}}, "states_at_the_fermi_level_per_eV_per_atom": 0.45, "mean_states_per_eV_per_atom_in_ranges_from_the_fermi_level": {"−1.5 to 0 eV": 0.57, "−0.3 to 0 eV": 0.47, "0 to 0.3 eV": 0.44, "0 to 1.5 eV": 0.43}, "shares_at_the_fermi_level_percent": {"Pt 5d": 65, "As 4p": 18, "As 4s": 5, "the rest": 11}, "states_at_the_fermi_level_per_eV_per_atom_of_its_element": {"Pt 5d": 0.41, "As 4s": 0.081, "As 4p": 0.29}}, "structure": {"cell": {"a": 11.024, "b": 5.593, "c": 7.582, "beta": 98.18}, "sites": [["Pt", "4e", 0, 0.0974, 0.25], ["Pt", "8f", 0.1187, 0.2583, 0.9655], ["Pt", "8f", 0.137, 0.225, 0.5882], ["As", "8f", 0.1604, 0.4045, 0.2769]], "relaxed_in": "r²SCAN", "starting_structure": "a calculated one from the Open Quantum Materials Database"}, "ground_state": {"method": "r²SCAN", "program": "our DFT code", "energy_above_hull_meV_per_atom": 0, "magnetic_order": "none"}, "notes_on_the_results": {"notes": ["Within 1.5 eV of the Fermi level the density of states, per eV and atom and averaged over about 0.1 eV, is highest (0.99) at the lower end of that range. Within 1.5 eV of the Fermi level it is lowest (0.37) at +1.10 eV."]}, "run_times": {"this_property": ["Our DFT code, r²SCAN single point with density of states (14 atoms, 245 k-points, 1,521-point k-mesh for the density of states): 56 s on 16 vCPUs (AMD EPYC)."]}}